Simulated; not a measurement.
{"series": "O between two crystals of TiSi(010)", "what_changes": "its amount", "about": "These values are gathered from the members' own records, and the series may have further members that aren't given here. A pair of members is compared in the methods that have both. The methods disagree on it if two put it in opposite orders, each by more than any stated margin, and it's otherwise too close to tell if one is within that margin. Signs are counted likewise. A percentage is null where the mean size is within the margin. Agreement between methods doesn't show that they're right.", "quantities": [{"quantity": "the specific resistance at 300 K, in fΩ m²", "methods_and_checks": ["Landauer transmission at zero bias between perfect leads, by plane-wave DFT, with every method on one structure. The value is 1/G − (1/G₁ + 1/G₂)/2, where G₁ and G₂ are the ballistic conductances of the two leads alone. A join with foreign atoms is in the lowest form that was found with the conductors' faces free to rearrange, and not as a process would leave it. Leads of one conductor are aligned or twinned, so their clean join has no ordinary grain boundary and little or no resistance, whereas two conductors' has its own. Its values can differ twofold between nearly tied forms, or between repeats. This method missed its lab check. On sharp joins of 27 pairs of elemental metals, the main method differed from the resistances measured in cold, mostly sputtered multilayers by a factor of 1.8 on average, with 16 too high, and several off by over threefold. A magnet counted by a quarter of the sum of its two spins' resistances. Without the 4 pairs that mix most in those samples the mean factor was 1.6. Where two pairs' measurements differ by over 75%, it ordered them rightly 83% of the time. Through a layer of h-BN it was many orders of magnitude under the one measurement, whose transferred sheet may not have been in clean contact. We found no usable measurement for a conducting liner, a residue or a compound's join."], "members": [{"member": "about 3 O atoms per nm²", "note": "It has 3.1 per nm². From the bottom up, the repeat's layers of atoms around the O are 4 Si + 4 Ti / 4 Si + 4 Ti / 1 O / 4 Si + 4 Ti / 1 O / 4 Si + 4 Ti / 4 Si + 4 Ti, with 1.8, 0.8, 1.1, 1.1, 0.8 and 1.8 Å between their mean heights. The plane there that the fewest bonds between the leads' atoms cross has 95% as many as in the lower crystal, counting a bond as fading from 2.64 to 2.95 Å. Other forms, in r²SCAN: 3.28 (0.07 J/m² higher) and 2.69 (0.10 J/m² higher).", "r²SCAN": 2.41, "PBEsol": 2.36, "LAK": 2.36}, {"member": "about 7.5 O atoms per nm²", "note": "It has 7.7 per nm². From the bottom up, the repeat's layers of atoms around the O are 4 Si + 4 Ti / 4 Si + 4 Ti / 8 Si + 8 Ti + 5 O (over 3.7 Å) / 4 Si + 4 Ti / 4 Si + 4 Ti, with 1.9, 3.2, 3.1 and 1.9 Å between their mean heights. The plane there that the fewest bonds between the leads' atoms cross has 55% as many as in the lower crystal, counting a bond as fading from 2.64 to 2.95 Å. Other forms, in r²SCAN: 7.16 (0.02 J/m² higher) and 6.46 (0.03 J/m² higher).", "r²SCAN": 6.28, "PBEsol": 6.21, "LAK": 6.32}], "agreement": {"margin": 0.02, "all methods": {"on_each_member's_sign": {"agree": 2, "disagree": 0}, "on_each_pair's_order": {"agree": 1, "disagree": 0}}, "PBEsol against r²SCAN": {"on_each_member's_sign": {"agree": 2, "disagree": 0}, "on_each_pair's_order": {"agree": 1, "disagree": 0}, "mean_difference": -0.06, "mean_absolute_difference_as_percent_of_the_mean_size": 1.4, "mean_absolute_difference_in_changes_between_members_as_percent_of_their_mean_size": 0.5}, "LAK against r²SCAN": {"on_each_member's_sign": {"agree": 2, "disagree": 0}, "on_each_pair's_order": {"agree": 1, "disagree": 0}, "mean_difference": -0.005, "mean_absolute_difference_as_percent_of_the_mean_size": 1.0, "mean_absolute_difference_in_changes_between_members_as_percent_of_their_mean_size": 2.3}}}, {"quantity": "the least work of separation that was found, with the foreign atoms free to take either face, in J/m²", "methods_and_checks": ["Plane-wave DFT, at 0 K, with the other methods as single points. A join with foreign atoms is in the lowest form that was found with the conductors' faces free to rearrange, and not as a process would leave it. Leads of one conductor are aligned or twinned, so their clean join has no ordinary grain boundary and little or no resistance, whereas two conductors' has its own. Its values can differ twofold between nearly tied forms, or between repeats. The work of separation is the least that was found for a cut at the join, with the foreign atoms free to take any place on either face, so a fast crack may need more. The leads' atoms only relax after each such move, though that can rebuild a face. None comes from or goes to the bulk on parting, so the faces keep any vacancies of the join. Works of adhesion missed our lab check, on 12 similar pairs, nearly all with Cu. Clean cells at 0 K differed from the measurements, most of which were made hot, by 99% of their size on average (10 too high)."], "members": [{"member": "about 3 O atoms per nm²", "note": "It has 3.1 per nm². From the bottom up, the repeat's layers of atoms around the O are 4 Si + 4 Ti / 4 Si + 4 Ti / 1 O / 4 Si + 4 Ti / 1 O / 4 Si + 4 Ti / 4 Si + 4 Ti, with 1.8, 0.8, 1.1, 1.1, 0.8 and 1.8 Å between their mean heights. The plane there that the fewest bonds between the leads' atoms cross has 95% as many as in the lower crystal, counting a bond as fading from 2.64 to 2.95 Å. On parting, 1 Si of the leads moved by over 1 Å (up to 2.5), and the work includes whatever that rebuilding gains.", "r²SCAN": 2.73, "PBEsol": 3.08, "RPBE": 2.16}, {"member": "about 7.5 O atoms per nm²", "note": "It has 7.7 per nm². From the bottom up, the repeat's layers of atoms around the O are 4 Si + 4 Ti / 4 Si + 4 Ti / 8 Si + 8 Ti + 5 O (over 3.7 Å) / 4 Si + 4 Ti / 4 Si + 4 Ti, with 1.9, 3.2, 3.1 and 1.9 Å between their mean heights. The plane there that the fewest bonds between the leads' atoms cross has 55% as many as in the lower crystal, counting a bond as fading from 2.64 to 2.95 Å. On parting, 1 Ti of the leads moved by over 1 Å (up to 1.3), and the work includes whatever that rebuilding gains.", "r²SCAN": 2.07, "PBEsol": 2.3, "RPBE": 1.47}], "agreement": {"margin": 0.05, "all methods": {"on_each_member's_sign": {"agree": 2, "disagree": 0}, "on_each_pair's_order": {"agree": 1, "disagree": 0}}, "PBEsol against r²SCAN": {"on_each_member's_sign": {"agree": 2, "disagree": 0}, "on_each_pair's_order": {"agree": 1, "disagree": 0}, "mean_difference": 0.29, "mean_absolute_difference_as_percent_of_the_mean_size": 12.1, "mean_absolute_difference_in_changes_between_members_as_percent_of_their_mean_size": 18.2}, "RPBE against r²SCAN": {"on_each_member's_sign": {"agree": 2, "disagree": 0}, "on_each_pair's_order": {"agree": 1, "disagree": 0}, "mean_difference": -0.585, "mean_absolute_difference_as_percent_of_the_mean_size": 24.4, "mean_absolute_difference_in_changes_between_members_as_percent_of_their_mean_size": 4.5}}}]}